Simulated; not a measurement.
{"formula": "Cr2(PO4)3", "space_group": "R-3", "property": "magnetic ground state among collinear orders", "method": {"name": "r²SCAN+U (U = 1 eV on Cr)", "program": "dft", "known_error": "On oxides and halides with a U in our tests, it told rightly whether a magnet has a net moment or is an antiferromagnet in 158 of 184, missed measured ordered moments by 0.3 μB on average, and gave an order to 10 of 11 that really have none. Its competing phases and elements may have used any of our builds. Put on one zero, their energies agreed within 0.13 meV per atom in nine of ten, but about one magnetic run in fifty ended in another state."}, "notes": ["The moments are spins alone, and a site's is that within a sphere whose radius is about 0.4 of its atom's shortest bond.", "A label such as Cr2 counts that element's sites, in the structure's order.", "The polarisation is averaged over about 0.1 eV."], "caution": "Some of these results are doubtful; see the notes after them.", "values": {"magnetic_order": "ferromagnetic", "kind_of_order_is_decided_in_this_method": true, "net_moment_μB_per_formula_unit": 3.0, "magnetisation_T": 0.17, "site_moments_μB": {"Cr2": 1.72, "Cr1": 1.58, "O4": -0.06, "O3": -0.07, "O1": -0.08, "O2": -0.08}, "spin_polarisation_at_fermi_level_percent": 100, "whole_band_gap_of_the_insulating_spin_eV": 3.04, "list_of_orders": [{"order": "parallel spins", "energy_meV_per_magnetic_atom": 0}, {"order": "spins opposed in none of the Cr1–Cr2 pairs at 4.63 Å, 1/3 of the Cr2–Cr2 pairs at 4.83 Å and 1/3 of the Cr1–Cr2 pairs at 5.37 Å", "energy_meV_per_magnetic_atom": 38}, {"order": "spins opposed in none of the Cr1–Cr2 pairs at 4.63 Å, 1/3 of the Cr2–Cr2 pairs at 4.83 Å and 2/3 of the Cr1–Cr2 pairs at 5.37 Å", "energy_meV_per_magnetic_atom": 46}, {"order": "spins opposed in all of the Cr1–Cr2 pairs at 4.63 Å, all of the Cr2–Cr2 pairs at 4.83 Å and none of the Cr1–Cr2 pairs at 5.37 Å", "energy_meV_per_magnetic_atom": 61}]}, "structure": {"cell": {"a": 8.202, "c": 21.506}, "sites": [["Cr", "6c", 0, 0, 0.1399], ["Cr", "6c", 0, 0, 0.3553], ["P", "18f", 0.0028, 0.2831, 0.7493], ["O", "18f", 0.0059, 0.8147, 0.1893], ["O", "18f", 0.015, 0.1887, 0.0888], ["O", "18f", 0.0764, 0.2113, 0.6969], ["O", "18f", 0.0795, 0.2193, 0.4032]], "relaxed_in": "r²SCAN+U (U = 1 eV on Cr)", "starting_structure": "a calculated one from the Materials Project"}, "ground_state": {"method": "r²SCAN+U", "program": "dft", "energy_above_hull_meV_per_atom": 77}, "notes_on_the_results": {"notes": ["By their coarse meshes of k-points, the list's energies can be several meV off.", "The crystal's relaxation began in space group P-1 with 34 atoms in the primitive cell, and ended within 0.03 Å of the higher symmetry of space group R-3.", "This is the lowest state found from 23 collinear starts. The list's distances and energies, per Cr, are from rougher runs with fewer k-points, on the structure relaxed from parallel spins. An order that turns over less often, as with two layers up and two down, or unevenly, as with one spin in four, lies closer to parallel spins, at +38 meV per Cr in the rougher runs, but isn't counted as the best other state. The list leaves out further states, from +48 up.", "The electrons with a U may settle in several states, and this is the lowest that a search found in this cell.", "It is a half-metal, with its gap in the minority spin.", "The crystal comes out as a metal with its U, which suits insulators: a U favours moments, and an order of charges or orbitals that would open a gap can be missed."]}}